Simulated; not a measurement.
{"formula": "KFe3(HAsO4)2(AsO4)2", "space_group": "C2/c", "property": "magnetic ordering temperature, exchange couplings and magnons", "method": {"name": "r²SCAN+U (U = 2.5 eV on Fe) fit to collinear orders' energies, with a classical Monte Carlo", "program": "The DFT code and UppASD 6.0.2", "known_error": "On oxides and fluorides with a U it was mostly too low, and came within a quarter of the measured ordering temperature for 7 of 9 in our first test but only 1 of 11 in a second, where it gave 0.1 to 2 times the measured one, and it was far too high for a ferromagnetic iodide."}, "notes": ["These values belong to the calculated collinear order, which may well not be the real one, and another order would have others.", "The couplings are from the energies of collinear orders, with the relaxed crystal held. 22 runs were made, in cells of up to 104 atoms. The k-meshes have 8 to 16 points.", "The model leaves out anisotropy, which can hold a collinear order against a small gain.", "The Curie–Weiss temperature is much rougher than an ordering temperature, and can have the wrong sign where couplings compete.", "A coupling's neighbours are the number of such pairs that an atom of its first site has, on average.", "With the same couplings, quantum spins S would have mean-field and Curie–Weiss temperatures (S + 1)/S times as large as these classical ones.", "With a U the couplings and magnons may still be too strong. Classical spins order too low, which can hide that in the temperature.", "An element's sites are numbered as they come in the structure.", "The remaining notes are on the crystal's structure and ground state.", "A non-collinear magnetic order, of which none was calculated, may be lower.", "In our tests on oxides, the gap in r²SCAN with a U missed measured ones by 0.5 eV on average, and was about as often too wide as too narrow.", "r²SCAN+U can choose the wrong magnetic order, or give one to a crystal that really has none."], "structure": {"cell": {"a": 19.081, "b": 6.603, "c": 11.002, "beta": 100.27}, "sites": [["K", "4e", 0, 0.1602, 0.25], ["Fe", "4c", 0.25, 0.25, 0], ["Fe", "8f", 0.1495, 0.4789, 0.2258], ["H", "8f", 0.0379, 0.2505, 0.6002], ["As", "8f", 0.0783, 0.3397, 0.9487], ["As", "8f", 0.1977, 0.0202, 0.7295], ["O", "8f", 0.0072, 0.1764, 0.9084], ["O", "8f", 0.071, 0.4559, 0.0817], ["O", "8f", 0.0808, 0.4902, 0.337], ["O", "8f", 0.1464, 0.1777, 0.2466], ["O", "8f", 0.1468, 0.2228, 0.6882], ["O", "8f", 0.1486, 0.1846, 0.9655], ["O", "8f", 0.2377, 0.441, 0.14], ["O", "8f", 0.24, 0.476, 0.8642]], "relaxed_in": "r²SCAN+U (U = 2.5 eV on Fe)", "starting_structure": "a measured one from the Crystallography Open Database"}, "values": {"neel_temperature_K": null, "mean_field_temperature_K": null, "curie_weiss_temperature_K": -175, "model_keeps_the_order": false, "magnon_bandwidth_meV": null, "mean_spins_with_what_they_induce_μB": {"Fe1": 5.0, "Fe2": 5.0}, "chief_couplings": [{"pair": "Fe1–Fe2", "distance_Å": 3.73, "neighbours": 2, "spins": "opposed", "J_meV": -12.9}, {"pair": "Fe1–Fe2", "distance_Å": 3.73, "neighbours": 2, "spins": "half opposed", "J_meV": -9.7}, {"pair": "Fe1–Fe2", "distance_Å": 5.82, "neighbours": 2, "spins": "half opposed", "J_meV": -0.37}, {"pair": "Fe1–Fe2", "distance_Å": 6.12, "neighbours": 2, "spins": "parallel", "J_meV": -0.45}, {"pair": "Fe2–Fe2", "distance_Å": 5.02, "neighbours": 2, "spins": "half opposed", "J_meV": -1.5}, {"pair": "Fe2–Fe2", "distance_Å": 5.51, "neighbours": 2, "spins": "half opposed", "J_meV": -2.3}, {"pair": "Fe2–Fe2", "distance_Å": 5.82, "neighbours": 1, "spins": "opposed", "J_meV": -0.41}, {"pair": "Fe2–Fe2", "distance_Å": 6.6, "neighbours": 2, "spins": "opposed", "J_meV": -3.8}, {"pair": "Fe2–Fe2", "distance_Å": 6.87, "neighbours": 1, "spins": "half opposed", "J_meV": -0.5}, {"pair": "Fe2–Fe2", "distance_Å": 7.44, "neighbours": 1, "spins": "parallel", "J_meV": -0.19}, {"pair": "Fe2–Fe2", "distance_Å": 7.46, "neighbours": 1, "spins": "parallel", "J_meV": -0.17}, {"pair": "Fe1–Fe1", "distance_Å": 6.42, "neighbours": 4, "spins": "half opposed", "J_meV": -2.3}]}, "ground_state": {"method": "r²SCAN+U", "program": "dft", "energy_above_hull_meV_per_atom": 0, "magnetic_order": "antiferromagnetic"}, "notes_on_the_results": {"notes": ["They are fitted to E = −Σ J e·e over pairs of unit vectors, so a positive J favours parallel spins. There are 14 couplings, out to 7.5 Å, which take in those of longer bonds. Of the couplings, 2 are too small to tell from none, and taken as none. The fit misses the energies by 0.01 meV per spin, where those energies span 33 meV per spin.", "All of one atom's couplings add up to: Fe1 +25.0, Fe2 +20.0 meV. In such a sum each counts as positive where it favours this order. In the model, parallel spins lie 33 meV per spin above this order, with the structure held.", "Cooled in UppASD, the model ends in a spiral or canted state, 2.1 meV per spin below this order. That gain is 16.5% of the cooled state's energy. In that state the Fe1–Fe2 pairs at 3.73 Å that are parallel in this order have a mean cosine of −0.60, and the Fe1–Fe2 pairs at 3.73 Å that are opposed in this order have a mean cosine of −0.73.", "In a classical Monte Carlo (UppASD) the cooled state orders at 31 K, against 102 K in mean field. Since that state isn't the collinear order that was calculated, neither of its temperatures is given as a value."]}, "run_times": {"this_property": ["r²SCAN+U single point, 22 runs (spin-polarised): from 16 s (52 atoms, 16 k-points) to 2.8 min (104 atoms, 12 k-points) on 16 vCPUs, summing to 16 min.", "UppASD, classical Heisenberg Monte Carlo temperature scan with the model's ground state (12 spins and 80 couplings per cell, supercells of some thousands of spins): 34 s on 16 vCPUs (AMD EPYC).", "Together these used 4.5 vCPU-hours."]}}